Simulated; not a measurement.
{"formula": "RbCuAlF6", "space_group": "Pnma", "property": "electric field gradients and quadrupole couplings", "method": {"name": "r²SCAN+U (U = 3 eV on Cu)", "program": "dft", "known_error": "In our tests on 74 crystals, none a known magnet or with a U, 83 quadrupole couplings lay typically 10% from the measured ones, but small ones can be far off, and in four salts with nearly degenerate d orbitals Fe's Mössbauer splittings were mostly 1.6 to 3 times too large."}, "notes": ["The gradients are for atoms at rest. Vzz is the tensor's principal value of largest size. A coupling is the size of eQVzz/h, for the isotope's tabulated quadrupole moment Q (Stone, IAEA, INDC(NDS)-0833, 2021). A site's number counts its element's sites in the structure's order.", "The gradients are those of the magnetic state, whose order, uneven filling of the orbitals or slight distortion can give a site a gradient or an asymmetry that the structure's symmetry forbids. Where it makes a site's atoms differ, the largest is given. An NQR line leaves out the hyperfine field of that order, which would split it.", "The remaining notes are on the crystal's structure and ground state.", "In our tests on five chlorides and bromides, the gap in r²SCAN with a U was up to 1.5 eV too narrow. We have tested no fluoride, whose gap may be several eV too narrow.", "r²SCAN+U can choose the wrong magnetic order, or give one to a crystal that really has none."], "caution": "Some of these results are doubtful; see the notes after them.", "structure": {"cell": {"a": 6.788, "b": 7.08, "c": 9.916}, "sites": [["Rb", "4c", 0.017, 0.25, 0.3759], ["Cu", "4c", 0.1983, 0.25, 0.7398], ["Al", "4a", 0, 0, 0], ["F", "4c", 0.0587, 0.25, 0.0235], ["F", "4c", 0.4409, 0.25, 0.8323], ["F", "8d", 0.1282, 0.0013, 0.8413], ["F", "8d", 0.2259, 0.5568, 0.0839]], "relaxed_in": "r²SCAN+U (U = 3 eV on Cu)", "starting_structure": "a calculated one from the Materials Project"}, "values": {"sites": {"Rb": {"Vzz_1e21_V_per_m2": 1.55, "asymmetry": 0.57, "isotope": "87Rb", "quadrupole_coupling_size_MHz": 4.99, "highest_NQR_line_MHz": 2.63}, "Cu": {"Vzz_1e21_V_per_m2": 28.1, "asymmetry": 0.2, "Vzz_axis": "towards a neighbouring F", "isotope": "63Cu", "quadrupole_coupling_size_MHz": 149, "highest_NQR_line_MHz": 75.1}, "Al": {"Vzz_1e21_V_per_m2": 1.57, "asymmetry": 0.19, "isotope": "27Al", "quadrupole_coupling_size_MHz": 5.58, "highest_NQR_line_MHz": 1.66}, "F1": {"Vzz_1e21_V_per_m2": 9.88, "asymmetry": 0.11}, "F2": {"Vzz_1e21_V_per_m2": 11.4, "asymmetry": 0.63}, "F3": {"Vzz_1e21_V_per_m2": 6.7, "asymmetry": 0.83}, "F4": {"Vzz_1e21_V_per_m2": 7.41, "asymmetry": 0.44}}}, "ground_state": {"method": "r²SCAN+U", "program": "dft", "energy_above_hull_meV_per_atom": 0, "magnetic_order": "antiferromagnetic"}, "notes_on_the_results": {"notes": ["By Löwdin's projections, Cu's d orbitals hold 9.14 electrons, and dxy + dx²−y² − (dxz + dyz)/2 − dz² is +0.81, with z along the axis of Vzz. These counts move charge from anions to cations, so they compare only between sites with like neighbours, and to about 0.03 electron. A positive imbalance makes Vzz more positive, but uneven p orbitals, which aren't counted, often outweigh it.", "Where the asymmetry is near 1, Vzz's sign and axis say little.", "The remaining notes are on the crystal's structure and ground state.", "The electrons with a U may settle in several states, and this is the lowest that a search found in this cell."]}, "run_times": {"this_property": ["r²SCAN+U single point with electric field gradients (36 atoms, 90 k-points, spin-polarised): 2.0 min on 16 vCPUs (Intel Xeon).", "r²SCAN+U single point (36 atoms, 90 k-points, spin-polarised): 2.2 min on 16 vCPUs (Intel Xeon).", "Together these used 69 vCPU-minutes."]}}